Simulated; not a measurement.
{"step": "CH2CH* → CH2C* + H*", "face": "hexagonal MoSi₂(10-11)", "about": "Part of a network of reactions for the thermal atomic layer deposition of MoSi2 on itself. The slab was cut from the crystal at rev-vdW-DF2's lattice (a = 4.612, c = 6.600 Å), and is 6.8 Å thick, with its lowest 45% of atoms held and Si outermost. In rev-vdW-DF2 it had the lowest surface energy, by only 0.7%, of 24 endings of 6 low-index faces that aren't polar, each in its smallest cell, at chemical potentials midway between those of the film's equilibria with its two neighbouring solids. In rev-vdW-DF2's tests of this slab with Cl, CO and an adatom, a finer k-mesh than the energies' moved an energy of adsorption by up to 0.02 eV (1.5%), a wider cell (where the site was the same) by 0.02 eV (1.3%), and more held layers by 0.03 eV (2.0%), where the percentages are of those energies' mean size. The solid MoSi2 of a cycle's reactions is the usual form, against which this one's static energy is +0.028 eV an atom in rev-vdW-DF2. The film is taken to be this form of the crystal, though it may grow in another, or be amorphous.", "method": "Plane-wave PAW DFT in our DFT code. rev-vdW-DF2 made the structures and vibrations, from starts that learned potentials proposed, and r²SCAN+rVV10, optB88-vdW and RPBE are single points on those structures. optB88-vdW is close kin to rev-vdW-DF2, so their agreement shows little, and RPBE has no dispersion, so it binds large fragments too weakly. A star marks what is adsorbed. Each fragment is alone in its cell on a clean face, where a film that grows is crowded and rough. Energies are electronic, with no zero-point energy unless they say so. The slab is Mo18Si42, with its lowest 27 atoms held, in a cell of 1.07 nm² by 22.5 Å, with a dipole correction. Its k-mesh is 2×2 shifted for structures and 3×3 for energies, which are extrapolated from a Gaussian smearing of 0.2 eV. Each energy had a search for lower electronic states. rev-vdW-DF2's also tested for a magnet, and the other methods have spin only where it found one. Wavenumbers are with the slab held still, so by the reduced mass the stretch of a bond to one of its atoms is too low, by up to about half where that atom is much the lighter. Reactants and products are each at their lowest found, and apart, from runs that aren't among those timed here. Atoms count as bonded within 1.22 times the sum of their covalent radii plus 0.1 Å, and hollows of different stacking aren't told apart.", "search": "The learned potential PET-MAD began 18 scans and 40 guesses with the bonds half made, and refined the lowest, which it also tried at 24 other places. Another learned potential climbed from 32 copies of the lowest tops. DFT tried 3 of the lowest paths, and a lower one may exist. Moves between sites and conformers are taken to be faster than the step. One calculator jumped between all these structures, which is the likely cause of any warning on its trajectory's energy.", "known_errors": ["Against 15 barriers of small molecules on Ru, Rh, Ir and NiAl, derived from measurements (three are those of functionals that match molecular beams, one of them RPBE), the mean absolute error was 0.41 eV (46% of the mean size) in rev-vdW-DF2, 0.50 (55%) in r²SCAN+rVV10, 0.35 (39%) in optB88-vdW and 0.16 (18%) in RPBE. On average rev-vdW-DF2 put the 7 from the gas 0.56 eV (77%) too low, the 5 splittings on the surface 0.29 eV (31%) too low and the 3 recombinations 0.28 eV (22%) too high. In rev-vdW-DF2, 29 differences between them of over 0.2 eV (0.87 on average) were 58% off, and 86% had the right sign. So rev-vdW-DF2 missed our pass mark (0.2 eV and 25%, with differences under 50% off and 85% right in sign). RPBE met it. Trends between faces are barely tested. No measured case had a halogen, a precursor or a large ligand, or was on Mo or a silicide.", "A random 162 steps were searched again on PET-MAD alone, about three times as hard and from another seed. In rev-vdW-DF2 its top was over 0.1 eV lower (about 14% of a typical barrier) in 24, and that much higher in 11. Only 10 of the lower ones were converged saddles that lead to the products, and those were at most 0.5 eV lower.", "As a test of the program alone, VASP made r²SCAN+rVV10 single points on the same structures for 1099 steps of smaller fragments without spin. Its barriers differed from our DFT code's by a mean 0.004 eV (0.6% of their mean size), and by at most 0.03."], "outcome": "The top is a saddle that was converged on DFT's forces, with a negative curvature along its mode. DFT relaxations from its two sides gave the structures before and after it. Those could stop at 0.05 eV/Å, so either may be a shelf and no true minimum.", "top_above_the_reactants_eV": {"rev-vdW-DF2": 1.12, "r²SCAN+rVV10": 1.19, "optB88-vdW": 1.19, "RPBE": 1.11, "range": "0.08 eV, 7% of their mean size (0.07 eV without RPBE)"}, "reaction_energy_eV": {"rev-vdW-DF2": -0.01, "r²SCAN+rVV10": -0.03, "optB88-vdW": -0.02, "RPBE": 0.03, "range": "0.06 eV, of values near zero (0.02 eV without RPBE)", "signs": "too near zero to tell"}, "rates": {"about": "By transition-state theory, at kT/h over the highest in free energy of the top and the two sides, with no tunnelling, diffusion or count of equivalent paths. Where two fragments meet, a constant is per site, and is to be multiplied by both coverages. The adsorbate's atoms vibrate harmonically on a rigid slab, with imaginary modes and those under 50 cm⁻¹ raised to that, which understates the entropy of what is loosely bound.", "°C": [200, 300, 400], "forward": {"rev-vdW-DF2_zero_point_change_to_the_top_eV": -0.18, "rev-vdW-DF2_prefactor_over_the_top_at_300_°C_per_s": "7.8e+12", "log10_rate_constant_per_s": {"rev-vdW-DF2": [2.7, 4.6, 5.9], "r²SCAN+rVV10": [2.1, 4.0, 5.4], "optB88-vdW": [2.1, 4.0, 5.4], "RPBE": [2.9, 4.7, 6.0], "range": [0.8, 0.7, 0.6], "range_without_RPBE": [0.6, 0.6, 0.5]}}, "backward": {"rev-vdW-DF2_zero_point_change_to_the_top_eV": -0.06, "rev-vdW-DF2_prefactor_over_the_top_at_300_°C_per_s": "1.1e+13", "log10_rate_constant_per_s": {"rev-vdW-DF2": [1.6, 3.6, 5.1], "r²SCAN+rVV10": [0.7, 2.9, 4.5], "optB88-vdW": [0.8, 3.0, 4.5], "RPBE": [2.1, 4.1, 5.5], "range": [1.4, 1.2, 1.0], "range_without_RPBE": [0.9, 0.7, 0.6]}}}, "in_rev-vdW-DF2": {"apart": {"CH2CH*": "C to 1 Mo and 1 Si; C to 1 Mo", "CH2C*": "C to 1 Mo and 2 Si; C to 1 Mo", "H*": "H to 1 Mo and 1 Si"}, "along_the_path": {"before": {"eV_against_the_top_on_the_structures_mesh": -0.92, "parting_C1–H2_Å": 1.1, "bonded": "C to 1 Mo and 1 Si; C to 1 Si"}, "top": {"eV_against_the_top_on_the_structures_mesh": 0.0, "parting_C1–H2_Å": 1.59, "bonded": "C to 1 Mo and 2 Si; H to 1 Mo; C to 1 Si"}, "after": {"eV_against_the_top_on_the_structures_mesh": -0.52, "parting_C1–H2_Å": 2.45, "bonded": "C to 1 Mo and 2 Si; H to 1 Mo and 1 Si; C to 1 Si"}}, "at_the_top": {"bonds_to_the_slab_Å": {"C1–Si(s)": [1.91, 2.24], "C1–Mo(s)": [2.1], "H2–Mo(s)": [1.84], "C3–Si(s)": [2.04]}, "own_bonds_Å": {"C1–C3": 1.43, "C3–H4": 1.1, "C3–H5": 1.1}, "bader_charge_e": -1.41, "bader_charges_e": {"C1": -1.01, "H2": -0.1, "C3": -0.42, "H4": 0.05, "H5": 0.06}, "work_function_eV": {"clean": 5.07, "with_it": 4.63}, "d_band_centre_of_the_bonded_atoms_when_clean_eV": -0.1, "largest_move_of_a_slab_atom_Å": 0.31, "wavenumbers_cm-1": "1081i 201 294 355 448 471 635 719 898 1025 1192 1408 1541 2967 3052", "structure_Å": "C1 0.00 0.00 0.56; H2 -1.37 -0.80 0.57; C3 0.95 -0.70 1.37; H4 1.63 -0.14 2.02; H5 0.67 -1.69 1.75; Mo(s) -0.97 -0.58 -1.21; Si(s) 1.52 -1.25 -0.51; Si(s) 0.21 1.85 0.13"}}, "run_times": ["a search for a fragment's poses with the learned potential PET-MAD (65 atoms): 129 s on 16 vCPUs (AMD EPYC).", "a search for a step's saddles with the learned potential PET-MAD (65 atoms): 811 s on 16 vCPUs (AMD EPYC).", "rev-vdW-DF2 search for a saddle and its ends in our DFT code, with the learned potential PET-MAD choosing the steps (65 atoms): 866 s on 16 vCPUs (Intel Xeon).", "rev-vdW-DF2 relaxation of a slab in our DFT code (60 atoms): 35 s on 16 vCPUs (Intel Xeon).", "rev-vdW-DF2 single point on a slab in our DFT code, with a search for lower electronic states, 3 runs (60 to 65 atoms): 17 to 202 s each on 16 vCPUs (AMD EPYC).", "r²SCAN+rVV10 single point on a slab in our DFT code, with a search for lower electronic states, 2 runs (60 to 65 atoms): 61 to 160 s each on 16 vCPUs (AMD EPYC, Intel Xeon).", "optB88-vdW single point on a slab in our DFT code, with a search for lower electronic states, 2 runs (60 to 65 atoms): 24 to 101 s each on 16 vCPUs (AMD EPYC, Intel Xeon).", "RPBE single point on a slab in our DFT code, with a search for lower electronic states, 2 runs (60 to 65 atoms): 16 to 34 s each on 16 vCPUs (AMD EPYC, Intel Xeon).", "searches for saddles and their ends with a learned potential, and not DFT (65 atoms): 19 s on one shared H100.", "rev-vdW-DF2 force constants of an adsorbate by finite differences in our DFT code (65 atoms): 235 s on 16 vCPUs (AMD EPYC)."]}